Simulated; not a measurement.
{"formula": "Gd1.25La0.75CuO4", "space_group": "I4/mmm", "property": "random alloy", "of": {"alloy": "(Gd1-xLax)2CuO4", "x": 0.375}, "method": {"name": "r²SCAN on a special quasirandom cell of 56 atoms, at 0 K and without the entropy of mixing; the gap is HSE06's without spin–orbit coupling, from that cell's highest filled level to its lowest empty one", "program": "The DFT code, and icet 4.0 for the arrangement", "known_error": "In our tests on nine magnetic oxides of copper, HSE06's gap was always wider than the measured one, by 1.4 eV on average."}, "notes": ["The gap is that of one small arrangement, whose outermost levels may lie on a few atoms, so it can differ in a larger cell.", "Without a U, r²SCAN's gap in a compound with moments on an open d shell can be several times too narrow, or missing.", "HSE06 can hold up the moments of an open d shell, and open a false gap in a compound that is really a metal, or make a real gap far too wide.", "r²SCAN can choose the wrong magnetic order for an end member, or give one to a crystal that really has none.", "The distances are means over each shared site's 4 nearest atoms.", "Our list of phases has no other structure of this formula, so none was compared."], "structure": {"cell": {"a": 3.924, "c": 12.187}, "sites": [[{"Gd": 0.625, "La": 0.375}, "4e", 0, 0, 0.3501], ["Cu", "2a", 0, 0, 0], ["O", "4c", 0, 0.5, 0], ["O", "4d", 0, 0.5, 0.25]], "relaxed_in": "r²SCAN", "starting_structure": "one between the relaxed Gd2CuO4 and La2CuO4, both begun in the structure of Gd2CuO4, which is a calculated one from the Materials Project"}, "values": {"band_gap_eV": 2.4, "mixing_energy_meV_per_atom": 6.9, "interaction_parameter_eV_per_shared_site": 0.104, "formation_energy_eV_per_atom": -2.868, "net_spin_moment_μB_per_atom": null, "mean_sizes_of_spin_moments_in_atomic_spheres_μB": {"Gd": 6.84, "Cu": 0.48}, "density_g_per_cm3": 7.58, "volume_Å3_per_atom": 13.41, "volume_above_vegards_law_percent": 0.4, "mean_nearest_neighbour_distances_Å": {"Gd–O": 2.28, "La–O": 2.37}}, "ground_state": {"method": "r²SCAN", "program": "dft", "energy_above_hull_meV_per_atom": 9}, "notes_on_the_results": {"notes": ["By a learned potential, Gd2CuO4 would distort in this structure and gain 7 meV per atom. Its energy and volume leave that out, while the alloy's cell was free to distort, so the mixing energy may be too low, and the departure from Vegard's law may be the distortion's.", "The cell's spins were started in the antiferromagnetic order that was found for Gd2CuO4. No other start was tried, so a lower state may exist, and a real alloy's spins may be disordered. The mixing energy is taken from each end member's own lowest state, which for La2CuO4 is antiferromagnetic.", "The cell's net moment of 0.25 μB per atom doesn't count as a value, since it depends on how this one arrangement shares the atoms between the two directions of spin.", "The structure is the supercell's average, in Gd2CuO4's symmetry, and the atoms lie up to 0.20 Å from its sites. A learned potential took the relaxation's first steps, and DFT finished it.", "The formation energy is relative to ferromagnetic hcp Gd, double hcp La, fcc Cu and O₂ molecules."]}, "run_times": {"this_property": ["r²SCAN single point, 18 runs: from 5 s (7 atoms, 288 k-points, light settings) to 19 s (7 atoms, 972 k-points, spin-polarised) on 4 vCPUs (AMD EPYC), summing to 3.5 min.", "r²SCAN single point, 6 runs (spin-polarised): from 6 s (14 atoms, 144 k-points, light settings) to 5.5 min (56 atoms, 72 k-points) on 16 vCPUs (AMD EPYC), summing to 6.4 min.", "r²SCAN relaxation, 5 runs (spin-polarised): from 9 s (7 atoms, 400 k-points, 6 steps) to 4.2 min (56 atoms, 36 k-points, 6 steps) on 16 vCPUs (AMD EPYC), summing to 5.1 min.", "r²SCAN relaxation, 2 runs (7 atoms, 400 k-points): 12 s (4 steps) and 16 s (6 steps) on 4 vCPUs (AMD EPYC).", "r²SCAN single point with band energies, 7 runs (spin-polarised): from 12 s (14 atoms, 200 k-points, bands at 51 k-points) to 11 min (56 atoms, 72 k-points, bands at 126 k-points) on 16 vCPUs (AMD EPYC), summing to 20 min.", "The learned potential PET-MAD, first guess at the structure, which DFT may not use (7 atoms): 11 s on 4 vCPUs (Intel Xeon).", "The learned potential PET-OMat, relaxations of the shaken end members, with the choice of their supercell (56 atoms): 35 s on 4 vCPUs (Intel Xeon).", "icet and the learned potential PET-OMat, search for a special quasirandom structure, and its relaxation to start DFT from (56 atoms): 32 s on 4 vCPUs (Intel Xeon).", "HSE06 single point with band energies (56 atoms, 8 k-points, bands at 1 k-point, spin-polarised): 3.0 min on 32 vCPUs (AMD EPYC).", "Together these used 10 vCPU-hours.", "Its runs, timed or not, include those on its pure end members."]}}